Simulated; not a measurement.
{"formula": "Ca4SbAsBr2", "space_group": "P2/m", "property": "band gap", "method": {"name": "HSE06, without phonons or spin–orbit coupling, but for the values that name the coupling", "program": "dft", "known_error": "In our tests on 150 semiconductors to which it gave 1 to 4 eV, HSE06 missed the measured gap by 0.3 eV on average, and was up to about 1 eV too narrow in ionic ones."}, "notes": ["The change that spin–orbit coupling makes to the gap is from HSE06 made self-consistent with it.", "In our tests on 16 gaps under 4 eV, HSE06 with the coupling was 0.2 eV narrower than measured on average, and it can be 1 eV narrower in an ionic crystal."], "values": {"band_gap_eV": 1.63, "gap_type": "direct", "valence_top_at": "Γ", "conduction_bottom_at": "Γ", "least_direct_gap_eV": 1.63, "band_gap_with_spin_orbit_eV": 1.54, "least_direct_gap_with_spin_orbit_eV": 1.54}, "structure": {"cell": {"a": 7.469, "b": 4.408, "c": 7.659, "beta": 110.04}, "sites": [["Ca", "2m", 0.2142, 0, 0.7285], ["Ca", "2n", 0.2185, 0.5, 0.2513], ["Sb", "1a", 0, 0, 0], ["As", "1f", 0, 0.5, 0.5], ["Br", "1e", 0.5, 0.5, 0], ["Br", "1g", 0.5, 0, 0.5]], "relaxed_in": "r²SCAN+rVV10", "starting_structure": "a calculated one from the Alexandria database"}, "ground_state": {"method": "r²SCAN+rVV10", "program": "dft", "energy_above_hull_meV_per_atom": 53, "band_gap_eV": 1.28, "band_gap_with_spin_orbit_eV": 1.21, "magnetic_order": "none"}, "run_times": {"this_property": ["HSE06 single point with band energies (8 atoms, 54 k-points, bands at 5 k-points): 19 s on 16 vCPUs (Intel Xeon).", "HSE06 single point (8 atoms, 16 k-points): 19 s on 16 vCPUs (Intel Xeon).", "HSE06+SOC single point (8 atoms, 16 k-points): 34 s on 16 vCPUs (Intel Xeon).", "Together these used 19 vCPU-minutes."]}}